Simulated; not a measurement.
{"series": "Capture at the levels of Zr_In–v_O in bixbyite In₂O₃", "what_changes": "the charge", "about": "These values are gathered from the members' own records, and the series may have further members that aren't given here. A pair of members is compared in the methods that have both. The methods disagree on it if two put it in opposite orders, each by more than any stated margin, and it's otherwise too close to tell if one is within that margin. Signs are counted likewise. A percentage is null where the mean size is within the margin. Agreement between methods doesn't show that they're right.", "quantities": [{"quantity": "the level above the valence band, in eV", "methods_and_checks": ["DFT, in supercells of 120 to 224 sites, with the screened hybrid HSE06, r²SCAN with 1/ε∞ of exact exchange (DD-r²SCAN), the middle-range hybrid HISS and plain r²SCAN. Each has its own band edges and its own curves, along the line between the two charges' minima. A small v is a vacancy. HSE06's levels passed their lab check, missing 55 measured ones, mostly in Si, Ge and GaN, by 0.13 eV on average (10% of the gap), while HISS's and r²SCAN's failed it. HSE06's differences within a host missed by 0.14 eV, nearly their own mean size, its only three in oxides were about 0.4 eV too shallow, and no gate oxide or silicon nitride was checked."], "members": [{"member": "(+3/+2)", "note": "It lies on site 2 of In's 2 kinds (6 O at a mean 2.19 Å in the crystal). Its own record has further notes.", "HSE06": 2.33, "DD-r²SCAN": 2.82, "HISS": 2.99, "r²SCAN": 1.48}, {"member": "(+2/+1)", "note": "It lies on site 2 of In's 2 kinds (6 O at a mean 2.19 Å in the crystal). Its own record has further notes.", "HSE06": 2.37, "DD-r²SCAN": 2.92, "HISS": 2.99, "r²SCAN": 1.6}], "agreement": {"margin": 0.03, "all methods": {"on_each_member's_sign": {"disagree": 0}, "on_each_pair's_order": {"agree": 0, "disagree": 0}}, "DD-r²SCAN against HSE06": {"on_each_member's_sign": {"disagree": 0}, "on_each_pair's_order": {"disagree": 0}, "mean_difference": 0.52, "mean_absolute_difference_as_percent_of_the_mean_size": 22.1, "mean_absolute_difference_in_changes_between_members_as_percent_of_their_mean_size": 150.0}, "HISS against HSE06": {"on_each_member's_sign": {"disagree": 0}, "on_each_pair's_order": {"agree": 0, "disagree": 0}, "mean_absolute_difference_as_percent_of_the_mean_size": 27.2, "mean_absolute_difference_in_changes_between_members_as_percent_of_their_mean_size": 100.0}, "r²SCAN against HSE06": {"on_each_member's_sign": {"disagree": 0}, "on_each_pair's_order": {"disagree": 0}, "mean_difference": -0.81, "mean_absolute_difference_as_percent_of_the_mean_size": 34.5, "mean_absolute_difference_in_changes_between_members_as_percent_of_their_mean_size": 200.0}}}, {"quantity": "the mean of the two charges' relaxation energies, in eV", "methods_and_checks": ["DFT, in supercells of 120 to 224 sites, with the screened hybrid HSE06, r²SCAN with 1/ε∞ of exact exchange (DD-r²SCAN), the middle-range hybrid HISS and plain r²SCAN. Each has its own band edges and its own curves, along the line between the two charges' minima. A small v is a vacancy. These missed their lab check: 20 in HSE06, mostly in GaN, were too large by 0.17 eV on average (53% of their mean), as an offset and not a factor, though changes within a host were good to 28%."], "members": [{"member": "(+3/+2)", "note": "It lies on site 2 of In's 2 kinds (6 O at a mean 2.19 Å in the crystal). Its own record has further notes. HSE06's, DD-r²SCAN's, HISS's and r²SCAN's rest on an extended curve."}, {"member": "(+2/+1)", "note": "It lies on site 2 of In's 2 kinds (6 O at a mean 2.19 Å in the crystal). Its own record has further notes. HSE06's, DD-r²SCAN's, HISS's and r²SCAN's rest on an extended curve.", "HSE06": 0.69, "DD-r²SCAN": 0.73, "HISS": 0.84}]}, {"quantity": "the classical barrier to capturing an electron, in eV, where the level is in the gap and the curves give one under 2.5", "methods_and_checks": ["DFT, in supercells of 120 to 224 sites, with the screened hybrid HSE06, r²SCAN with 1/ε∞ of exact exchange (DD-r²SCAN), the middle-range hybrid HISS and plain r²SCAN. Each has its own band edges and its own curves, along the line between the two charges' minima. A small v is a vacancy. These missed their lab check: half of 16 in HSE06 were 0.12 to 2.3 eV where the measured activation energy is under 0.09, so a high one doesn't show that the real capture is slow."], "members": [{"member": "(+3/+2)", "note": "It lies on site 2 of In's 2 kinds (6 O at a mean 2.19 Å in the crystal). Its own record has further notes. HSE06's, DD-r²SCAN's, HISS's and r²SCAN's rest on an extended curve.", "HSE06": 0.04, "DD-r²SCAN": 0.0, "HISS": 0.03, "r²SCAN": 0.04}, {"member": "(+2/+1)", "note": "It lies on site 2 of In's 2 kinds (6 O at a mean 2.19 Å in the crystal). Its own record has further notes. HSE06's, DD-r²SCAN's, HISS's and r²SCAN's rest on an extended curve.", "HSE06": 0.05, "DD-r²SCAN": 0.0, "HISS": 0.01, "r²SCAN": 0.08}], "agreement": {"margin": 0.03, "all methods": {"on_each_member's_sign": {"agree": 0, "disagree": 0}, "on_each_pair's_order": {"agree": 0, "disagree": 0}}, "DD-r²SCAN against HSE06": {"on_each_member's_sign": {"agree": 0, "disagree": 0}, "on_each_pair's_order": {"agree": 0, "disagree": 0}, "mean_difference": -0.045, "mean_absolute_difference_as_percent_of_the_mean_size": 100.0, "mean_absolute_difference_in_changes_between_members_as_percent_of_their_mean_size": null}, "HISS against HSE06": {"on_each_member's_sign": {"agree": 0, "disagree": 0}, "on_each_pair's_order": {"agree": 0, "disagree": 0}, "mean_difference": -0.025, "mean_absolute_difference_as_percent_of_the_mean_size": 55.6, "mean_absolute_difference_in_changes_between_members_as_percent_of_their_mean_size": null}, "r²SCAN against HSE06": {"on_each_member's_sign": {"disagree": 0}, "on_each_pair's_order": {"agree": 0, "disagree": 0}, "mean_difference": 0.015, "mean_absolute_difference_as_percent_of_the_mean_size": 33.3, "mean_absolute_difference_in_changes_between_members_as_percent_of_their_mean_size": null}}}, {"quantity": "the classical barrier to capturing a hole, in eV, where the level is in the gap and the curves give one under 2.5", "methods_and_checks": ["DFT, in supercells of 120 to 224 sites, with the screened hybrid HSE06, r²SCAN with 1/ε∞ of exact exchange (DD-r²SCAN), the middle-range hybrid HISS and plain r²SCAN. Each has its own band edges and its own curves, along the line between the two charges' minima. A small v is a vacancy. These missed their lab check: half of 16 in HSE06 were 0.12 to 2.3 eV where the measured activation energy is under 0.09, so a high one doesn't show that the real capture is slow."], "members": [{"member": "(+3/+2)", "note": "It lies on site 2 of In's 2 kinds (6 O at a mean 2.19 Å in the crystal). Its own record has further notes."}, {"member": "(+2/+1)", "note": "It lies on site 2 of In's 2 kinds (6 O at a mean 2.19 Å in the crystal). Its own record has further notes."}]}]}